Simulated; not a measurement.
{"formula": "CuNiV4O12", "space_group": "C2", "property": "surface energy and band edges", "of": {"face": "(0 1 0)", "terminations": ["2 O, with CuV2O2 at 1.58 Å beneath it as cut", "2 O, with 2 V at 1.56 Å beneath it as cut"]}, "method": {"name": "r²SCAN+U (U = 2.4 eV on Ni and 1 eV on V) on a slab, with HSE06 for the band edges that are marked so", "program": "dft", "known_error": "We haven't tested such a face's values against measurement."}, "notes": ["The slab was started in the crystal's magnetic order, and no other was tried at the face.", "The moments are sizes, for each element's outermost atoms, however deep those lie. Each is within a sphere whose radius is about 0.4 of its atom's shortest bond, so a change in that bond at the face changes the value by that alone.", "The cut isn't flat, but goes round some atoms.", "The cut breaks 3.7 Cu–O (1.95 Å) and 3.7 Ni–O (1.98 Å) bonds per nm², for the two new faces together.", "The slab's two sides differ, so its energy and stress are their means, and any pair of numbers is in the order of the terminations.", "With a U, the d or f electrons at a face may have several states, and no other was sought.", "The slab is bare and stoichiometric. A learned potential (PET-OMat) chose its cut and starting positions, from which r²SCAN+U relaxed it, with its middle held. A reconstruction may have been missed.", "The remaining notes are on the crystal's structure and ground state.", "r²SCAN binds monovalent Cu in oxides too weakly against divalent Cu and the metal, by about 0.1 eV for each Cu atom in our test against measurement. So it makes Cu₂O unstable against CuO and Cu, though the real one is stable.", "r²SCAN+U can choose the wrong magnetic order, or give one to a crystal that really has none."], "caution": "Some of these results are doubtful; see the notes after them.", "structure": {"cell": {"a": 9.76, "b": 8.753, "c": 5.822, "beta": 109.39}, "sites": [["Cu", "2a", 0, -0.0021, 0], ["Ni", "2b", 0, 0.8363, 0.5], ["V", "4c", 0.1996, 0.5063, 0.4835], ["V", "4c", 0.205, 0.3229, 0.9915], ["O", "4c", 0.1103, 0.8376, 0.8924], ["O", "4c", 0.1203, 0.003, 0.4215], ["O", "4c", 0.1353, 0.4249, 0.1873], ["O", "4c", 0.1418, 0.4008, 0.6975], ["O", "4c", 0.1438, 0.6842, 0.4718], ["O", "4c", 0.1474, 0.1444, 0.9829]], "relaxed_in": "r²SCAN+U (U = 2.4 eV on Ni and 1 eV on V)", "starting_structure": "a calculated one from the Materials Project", "slab": {"atoms": 90, "thickness_A": 21.9, "surface_cell": {"a": 5.82, "b": 9.56, "gamma": 105.7}}}, "values": {"mean_surface_energy_J_per_m2": 0.55, "ionisation_energy_eV": null, "electron_affinity_eV": null, "mean_tensile_surface_stress_averaged_over_directions_N_per_m": -0.7, "outer_atoms_move_out_from_slab_middle_A": [{"O": 0.04}, {"O": 0.03}], "moment_within_spheres_of_topmost_atoms_μB": [{"Cu": 0.65, "Ni": 1.69}, {"Cu": 0.68, "Ni": 1.62}], "their_moment_within_spheres_in_the_crystal_μB": [{"Cu": 0.69, "Ni": 1.68}, {"Cu": 0.69, "Ni": 1.68}]}, "ground_state": {"method": "r²SCAN+U", "program": "dft", "energy_above_hull_meV_per_atom": 10, "magnetic_order": "ferromagnetic", "kind_of_order_is_decided_in_this_method": false}, "notes_on_the_results": {"notes": ["Those differ slightly, which adds to the error of any difference between the runs, and can by itself fail a check.", "Once relaxed, the slab seems to have an electric field inside, which tilts its levels from one face to the other. So its levels are unreliable, and aren't given as values.", "The remaining notes are on the crystal's structure and ground state.", "The magnetic order is undecided, since the lowest states are too close to rank with confidence.", "The crystal has moments on Cu, which has no U, and in our tests on such compounds the gap in r²SCAN+U was typically a third of HSE06's."]}, "run_times": {"this_property": ["The learned potential PET-OMat, first guess at the structure, which DFT may not use (18 atoms): 9 s on 4 vCPUs (AMD EPYC).", "The learned potential PET-OMat, screening and relaxations of candidate slabs, 6 runs: from 95 s (at most 96 atoms, 1 face) to 6.6 min (at most 96 atoms, 12 faces) on 16 vCPUs, summing to 17 min.", "r²SCAN+U single point, 22 runs (spin-polarised): from 19 s (18 atoms, 72 k-points) to 9.3 min (90 atoms, 60 k-points, cell with vacuum) on 16 vCPUs (AMD EPYC), summing to 49 min.", "r²SCAN+U single point (18 atoms, 4×4×4 k-mesh, spin-polarised): 23 s on 4 vCPUs (AMD EPYC).", "r²SCAN+U single point (108 atoms, 40 k-points, spin-polarised, cell with vacuum): 12 min on 32 vCPUs (Intel Xeon).", "r²SCAN+U relaxation in a fixed cell, 5 runs (spin-polarised, cell with vacuum): from 62 s (54 atoms, 6 k-points, 5 steps) to 7.0 min (108 atoms, 8 k-points, 7 steps) on 16 vCPUs (AMD EPYC), summing to 17 min.", "r²SCAN+U single point with band energies, 3 runs (bands at 22 k-points, spin-polarised, cell with vacuum): from 3.5 min (90 atoms, 15 k-points) to 9.4 min (108 atoms, 10 k-points) on 16 vCPUs (AMD EPYC), summing to 19 min.", "r²SCAN+U single point with band energies (18 atoms, 36 k-points, bands at 1 k-point, spin-polarised): 19 s on 4 vCPUs (AMD EPYC).", "HSE06 single point with band energies (18 atoms, 36 k-points, bands at 1 k-point, spin-polarised): 40 s on 16 vCPUs (AMD EPYC).", "HSE06 single point, 2 runs (54 atoms, 6 k-points, spin-polarised, cell with vacuum): 3.5 to 5.9 min each on 16 vCPUs (AMD EPYC).", "r²SCAN+U relaxation in a fixed cell (72 atoms, 6 k-points, spin-polarised, cell with vacuum, 10 steps): 33 min on 16 vCPUs (AMD EPYC).", "Together these used 45 vCPU-hours.", "These runs were for 6 cuts of its faces together."]}}